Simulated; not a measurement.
{"material": "amorphous SiO₂/largely crystalline HfO₂ with an oxide layer of 50% V and 50% Y", "family": "dipole layers between amorphous silica and largely crystalline hafnia", "design": {"dopant": "V", "codopant": "Y", "share": 50}, "added_cations_1e14_per_cm2": {"V": 3.63, "Y": 3.63}, "method": "Learned potentials made this structure. NEP89 quenched the two films, and PET-MAD relaxed them, and then, with every mass set to 25 u, melted the middle of the stack at 5000 K, held it at 3200 K for 4.5 ps, cooled it to 1400 K in 9 ps and then to 100 K, and relaxed it. r²SCAN at 500 eV (PAW, Γ point, dipole correction) then relaxed it for up to 12 steps, towards 0.12 eV/Å. Atoms tagged 0 stayed where the potentials put them, and those tagged 2 moved as one body. The undoped stacks' and crystalline oxides' values were calculated beforehand in the DFT code, with the same PAW files. A threshold shift is the vacuum step of a blank, which is the same stack with a layer of HfO₂, less this stack's.", "check_against_measurements": "This method missed its check: for six elements, differences between mean shifts were 0.32 V off, where 0.25 was allowed and predicting no change gives 0.44. That supports a large change's direction, and not its size. The other quantities are unchecked. No measured shift was compared for V. Measured with Y alone, in other stacks: −0.14 V for 0.1 nm of its oxide, and −0.22 V for 0.7 nm (Zheng et al., IEEE Transactions on Electron Devices, 2022).", "limits": "There is no silicon channel, gate metal or fixed charge, and the layer was put at the interface by hand. The potentials have no explicit long-range electrostatics. PET-MAD's energies favour large dipoles more than r²SCAN's do, so it probably exaggerates differences between layers. The slab's free faces can set its gap. The melt's height is fixed by an assumed volume for each oxide, which the added thickness mostly repeats.", "note": "This is one small glass. Its step scatters from glass to glass by 0.6 to 1.2 V, depending on the layer, so only the mean of many is a prediction. A state's shares are as the DFT code divides it among the atoms, and another division would give other shares.", "zero_of_the_shifts": "The blank only adds HfO₂ to HfO₂, which should shift nothing, yet its vacuum step lies 0.26 ± 0.05 V from that of the stack with no layer, for an unknown cause. So the zero of these shifts is unsure by about that much, and those from the blank were mostly more negative than the measured ones. This layer's mean shift is negative from the blank and positive from the stack with no layer, so the calculation doesn't show which way it moves a threshold.", "threshold_shift_of_all_cells_V": {"mean": -0.261, "standard_error": 0.068, "cells": 127, "mean_from_the_stack_with_no_layer": 0.007}, "r2SCAN": {"vacuum_step_hafnia_less_silica_eV": -1.631, "slab_gap_eV": 1.917, "highest_filled_state_shares": {"Si": 0.02, "O": 0.94, "Hf": 0.02, "Y": 0.01, "V": 0.01}, "lowest_empty_state_shares": {"Si": 0.0, "O": 0.27, "Hf": 0.02, "Y": 0.0, "V": 0.71}, "threshold_shift_V": -0.301, "largest_force_left_eV_per_angstrom": 0.119, "dopants": {"V": {"effective_coordination_number": 3.74, "oxygen_bond_angstrom": 1.716, "share_of_its_oxygens_on_Si": 0.07, "share_of_its_oxygens_on_Hf": 0.64}, "Y": {"effective_coordination_number": 6.13, "oxygen_bond_angstrom": 2.298, "share_of_its_oxygens_on_Si": 0.19, "share_of_its_oxygens_on_Hf": 0.76}}, "Si_O_Si_bridges": 45, "oxygens_on_one_Si": 6, "O_O_bonds": 0}, "structure_from_the_learned_potentials": {"cell_angstrom": [10.5, 10.5, 30.0], "elements": "Si O O O O Si Si O O O Si O Si O O Si Si O Si Si O O O O O O O Si O O Si O O O O O O O Si O Si Si O O Si O Si O O O O Si O O O O Si O O O Si O O Si O O Si O O Si Si Si O Hf Hf O O O O O O O O Hf O Hf O O O O O Hf O Hf O Hf O O O O O Hf Hf O O Hf Hf O O O O O Hf Hf O O O O Hf Hf O O O O Hf Hf O O O O Hf Hf O O Hf Hf O Hf Hf O O O Hf O O O O O O O O O Y V Y O Y O V Y O O O O V O V O", "tags": "000001011011011100101010101100101100001101100101011011011110000110100100221222121111112221212121122121112212111222111122122112111222222112212211111111111111111111111111", "positions_angstrom": [[2.89, 8.423, 5.975], [7.888, 6.806, 6.323], [8.286, 2.009, 7.301], [9.665, 8.575, 5.827], [4.387, 8.602, 5.399], [9.187, 1.067, 12.707], [6.776, 9.222, 8.856], [4.164, 3.51, 9.95], [1.048, 2.89, 15.69], [8.072, 8.752, 7.992], [0.477, 9.644, 13.745], [10.388, 5.886, 10.885], [1.938, 3.24, 7.042], [7.286, 10.47, 9.783], [6.062, 4.504, 15.463], [9.212, 5.118, 10.059], [1.843, 8.073, 8.516], [3.144, 2.26, 6.562], [7.2, 5.944, 12.324], [1.388, 6.0, 6.516], [5.946, 1.967, 10.727], [4.971, 0.527, 5.809], [0.144, 8.246, 14.51], [1.742, 9.541, 5.617], [7.854, 5.368, 10.944], [8.966, 5.626, 8.511], [1.023, 4.953, 13.313], [0.026, 1.704, 15.205], [0.643, 9.047, 7.975], [0.4, 2.81, 6.737], [0.061, 2.177, 10.17], [2.182, 4.626, 6.279], [6.008, 8.206, 9.862], [9.632, 2.087, 13.876], [7.006, 9.18, 5.564], [5.868, 2.868, 6.254], [1.496, 6.551, 8.048], [10.315, 5.756, 6.219], [2.354, 8.382, 11.645], [8.282, 6.187, 13.482], [8.16, 8.385, 6.398], [6.697, 0.624, 11.168], [7.63, 1.148, 12.364], [10.125, 0.452, 6.347], [8.85, 5.644, 6.888], [1.605, 2.402, 10.717], [0.329, 9.528, 6.437], [1.782, 7.043, 12.334], [4.987, 1.571, 8.313], [9.694, 3.556, 9.998], [1.657, 9.51, 12.588], [9.874, 1.693, 7.319], [9.952, 1.287, 11.328], [5.808, 9.959, 11.845], [2.157, 7.042, 5.539], [3.954, 8.285, 11.714], [5.528, 8.43, 11.398], [2.306, 4.935, 10.911], [8.481, 0.467, 20.002], [5.635, 9.435, 7.729], [4.702, 1.822, 6.72], [6.578, 3.609, 8.615], [3.113, 8.473, 7.592], [1.161, 5.576, 11.874], [9.535, 10.034, 13.112], [1.97, 3.516, 8.626], [2.565, 3.578, 10.106], [10.328, 1.296, 8.803], [8.047, 4.34, 6.423], [5.443, 2.7, 9.401], [7.188, 3.207, 7.145], [5.518, 9.542, 6.116], [3.493, 1.984, 22.773], [10.492, 0.514, 24.166], [1.806, 7.24, 18.826], [6.988, 1.984, 22.778], [5.237, 4.471, 24.543], [5.243, 6.912, 24.594], [5.158, 8.677, 20.972], [5.244, 9.721, 24.539], [8.737, 8.535, 20.934], [8.269, 9.066, 16.109], [0.052, 8.396, 18.906], [3.515, 9.957, 20.51], [3.255, 9.158, 18.518], [10.33, 4.429, 20.534], [10.489, 4.512, 22.586], [10.487, 7.235, 22.781], [10.497, 9.763, 22.582], [3.534, 1.666, 19.383], [1.745, 9.718, 24.537], [6.891, 4.778, 17.35], [3.49, 4.512, 22.587], [3.513, 4.115, 19.754], [10.49, 1.986, 22.78], [7.126, 4.309, 20.53], [1.92, 8.514, 20.796], [3.49, 7.233, 22.783], [8.738, 4.471, 24.541], [4.808, 3.677, 17.94], [6.994, 7.231, 22.775], [1.514, 1.852, 19.145], [8.761, 7.144, 15.154], [0.273, 5.796, 19.078], [1.744, 1.66, 24.589], [3.493, 0.514, 24.164], [5.448, 1.818, 18.603], [8.736, 6.916, 24.601], [7.092, 0.72, 17.604], [10.326, 3.113, 18.945], [8.773, 3.17, 21.006], [3.496, 9.758, 22.582], [6.991, 5.765, 24.17], [8.739, 3.101, 23.068], [5.214, 3.533, 20.797], [6.762, 5.66, 19.134], [2.223, 3.587, 18.09], [0.024, 0.607, 18.71], [6.989, 0.516, 24.169], [8.74, 8.351, 23.066], [7.211, 8.719, 18.679], [1.738, 4.468, 24.542], [8.744, 9.724, 24.534], [8.603, 3.785, 17.17], [8.866, 1.819, 18.233], [1.74, 8.349, 23.065], [2.174, 0.673, 17.112], [1.651, 0.503, 20.652], [5.505, 0.472, 20.083], [5.238, 1.664, 24.596], [5.239, 3.103, 23.068], [5.243, 8.349, 23.067], [1.734, 6.91, 24.595], [6.991, 9.761, 22.585], [10.486, 5.764, 24.171], [6.994, 9.702, 20.529], [1.752, 3.399, 20.749], [1.741, 3.102, 23.066], [3.487, 5.763, 24.173], [8.742, 5.651, 20.72], [8.738, 1.664, 24.595], [6.991, 4.509, 22.587], [10.409, 9.827, 20.306], [5.18, 6.536, 17.019], [1.872, 6.511, 16.997], [4.027, 6.323, 14.602], [4.577, 1.024, 16.875], [10.202, 5.899, 15.529], [8.061, 6.421, 16.944], [5.976, 4.899, 12.775], [0.908, 0.388, 14.705], [7.124, 2.945, 18.939], [0.249, 4.557, 17.118], [4.986, 4.83, 14.224], [3.203, 2.731, 16.338], [3.263, 8.884, 15.76], [1.612, 6.582, 14.729], [5.486, 9.196, 16.618], [4.999, 7.529, 15.762], [8.732, 7.069, 19.108], [3.092, 5.971, 19.684], [6.384, 7.338, 12.184], [3.885, 3.594, 14.329], [6.433, 7.462, 14.968], [7.078, 9.543, 17.164], [1.977, 8.368, 10.078], [3.448, 10.052, 17.004], [9.525, 1.378, 16.413]]}, "structure_after_r2SCAN": {"cell_angstrom": [10.5, 10.5, 30.0], "elements": "Si O O O O Si Si O O O Si O Si O O Si Si O Si Si O O O O O O O Si O O Si O O O O O O O Si O Si Si O O Si O Si O O O O Si O O O O Si O O O Si O O Si O O Si O O Si Si Si O Hf Hf O O O O O O O O Hf O Hf O O O O O Hf O Hf O Hf O O O O O Hf Hf O O Hf Hf O O O O O Hf Hf O O O O Hf Hf O O O O Hf Hf O O O O Hf Hf O O Hf Hf O Hf Hf O O O Hf O O O O O O O O O Y V Y O Y O V Y O O O O V O V O", "tags": "000001011011011100101010101100101100001101100101011011011110000110100100221222121111112221212121122121112212111222111122122112111222222112212211111111111111111111111111", "positions_angstrom": [[2.89, 8.423, 5.975], [7.888, 6.806, 6.323], [8.286, 2.009, 7.301], [9.665, 8.575, 5.827], [4.387, 8.602, 5.399], [9.246, 0.809, 12.689], [6.776, 9.222, 8.856], [4.181, 3.414, 9.991], [1.26, 2.358, 15.637], [8.072, 8.752, 7.992], [0.493, 9.256, 13.665], [10.388, 5.848, 10.885], [1.938, 3.24, 7.042], [7.306, 10.437, 9.796], [6.167, 3.984, 15.333], [9.232, 5.073, 10.033], [1.843, 8.073, 8.516], [3.144, 2.26, 6.562], [7.198, 5.747, 12.27], [1.388, 6.0, 6.516], [6.027, 1.917, 10.741], [4.971, 0.527, 5.809], [0.163, 7.826, 14.364], [1.742, 9.541, 5.617], [7.843, 5.264, 10.862], [8.966, 5.626, 8.511], [0.984, 4.755, 13.257], [0.157, 1.233, 15.209], [0.643, 9.047, 7.975], [0.4, 2.81, 6.737], [0.063, 2.123, 10.182], [2.182, 4.626, 6.279], [6.072, 8.144, 9.842], [9.748, 1.702, 13.931], [7.006, 9.18, 5.564], [5.868, 2.868, 6.254], [1.496, 6.551, 8.048], [10.315, 5.756, 6.219], [2.44, 8.173, 11.631], [8.317, 5.815, 13.416], [8.16, 8.385, 6.398], [6.714, 0.538, 11.197], [7.666, 0.937, 12.431], [10.125, 0.452, 6.347], [8.85, 5.644, 6.888], [1.624, 2.288, 10.684], [0.329, 9.528, 6.437], [1.884, 6.837, 12.331], [4.987, 1.571, 8.313], [9.736, 3.521, 9.998], [1.732, 9.277, 12.577], [9.874, 1.693, 7.319], [9.932, 1.223, 11.321], [5.796, 9.851, 11.813], [2.157, 7.042, 5.539], [4.036, 8.063, 11.69], [5.598, 8.295, 11.383], [2.294, 4.819, 10.89], [8.701, -0.291, 19.974], [5.635, 9.435, 7.729], [4.702, 1.822, 6.72], [6.578, 3.609, 8.615], [3.113, 8.473, 7.592], [1.153, 5.444, 11.849], [9.617, 9.75, 12.961], [1.97, 3.516, 8.626], [2.58, 3.474, 10.096], [10.328, 1.296, 8.803], [8.047, 4.34, 6.423], [5.484, 2.661, 9.42], [7.188, 3.207, 7.145], [5.518, 9.542, 6.116], [3.741, 1.166, 22.668], [10.74, -0.304, 24.061], [2.05, 6.53, 18.805], [7.236, 1.165, 22.672], [5.485, 3.653, 24.438], [5.491, 6.094, 24.489], [5.399, 7.896, 20.866], [5.492, 8.902, 24.434], [8.963, 7.744, 20.827], [8.393, 8.552, 15.959], [0.278, 7.675, 18.812], [3.764, 9.235, 20.426], [3.429, 8.501, 18.43], [10.581, 3.678, 20.439], [10.737, 3.693, 22.481], [10.735, 6.417, 22.676], [10.745, 8.944, 22.477], [3.766, 0.957, 19.347], [1.993, 8.9, 24.432], [7.011, 4.23, 17.249], [3.738, 3.694, 22.482], [3.725, 3.376, 19.725], [10.738, 1.168, 22.675], [7.366, 3.558, 20.428], [2.171, 7.732, 20.704], [3.738, 6.414, 22.678], [8.986, 3.653, 24.436], [5.056, 2.992, 17.854], [7.242, 6.413, 22.67], [1.748, 1.1, 19.011], [8.862, 6.647, 15.11], [0.533, 5.099, 19.034], [1.992, 0.841, 24.484], [3.741, -0.305, 24.059], [5.648, 1.123, 18.544], [8.984, 6.097, 24.496], [7.285, 0.035, 17.532], [10.601, 2.411, 18.823], [9.037, 2.396, 20.883], [3.744, 8.939, 22.477], [7.239, 4.947, 24.065], [8.987, 2.283, 22.963], [5.458, 2.736, 20.697], [6.935, 4.955, 19.093], [2.479, 2.886, 18.042], [0.204, -0.115, 18.646], [7.237, -0.302, 24.064], [8.988, 7.533, 22.96], [7.488, 8.023, 18.564], [1.986, 3.649, 24.437], [8.992, 8.906, 24.429], [8.784, 3.356, 17.256], [9.073, 1.154, 18.291], [1.988, 7.53, 22.96], [2.361, 0.075, 17.081], [1.886, -0.269, 20.529], [5.719, -0.318, 19.96], [5.486, 0.846, 24.491], [5.487, 2.285, 22.963], [5.491, 7.531, 22.962], [1.982, 6.092, 24.49], [7.239, 8.943, 22.48], [10.734, 4.945, 24.066], [7.212, 8.922, 20.438], [1.977, 2.627, 20.68], [1.989, 2.283, 22.961], [3.735, 4.945, 24.068], [8.983, 4.881, 20.611], [8.986, 0.846, 24.49], [7.239, 3.691, 22.482], [10.621, 9.079, 20.216], [5.294, 5.929, 17.006], [2.126, 5.854, 16.949], [4.075, 5.759, 14.602], [4.749, 0.404, 16.778], [10.349, 5.515, 15.637], [8.065, 5.908, 16.833], [5.984, 4.68, 12.659], [0.948, -0.116, 14.735], [7.338, 2.163, 18.924], [0.48, 3.958, 17.047], [5.066, 4.343, 14.123], [3.453, 2.156, 16.237], [3.37, 8.287, 15.681], [1.713, 6.226, 14.745], [5.567, 8.579, 16.685], [5.055, 6.937, 15.765], [8.97, 6.315, 19.004], [3.302, 5.228, 19.661], [6.477, 7.203, 12.168], [4.019, 3.058, 14.175], [6.466, 6.952, 14.942], [7.222, 8.883, 17.094], [2.016, 8.279, 10.084], [3.622, 9.43, 16.938], [9.674, 0.926, 16.432]]}, "run_times": ["melt and quench of 2 cells with the learned potential PET-MAD, 64 runs (168 atoms): 2,280 to 5,525 s each on 4 vCPUs (AMD EPYC, Intel Xeon).", "r²SCAN relaxation, 128 runs (168 atoms): 89 to 735 s each on 16 vCPUs (AMD EPYC, Intel Xeon).", "HSE06 single point, 4 runs (168 atoms): 454 to 712 s each on 16 vCPUs (AMD EPYC)."]}